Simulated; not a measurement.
{"formula": "K4Mo5O15(SeO3)2·2H2O", "space_group": "C2", "property": "orbital make-up of the electronic states", "method": {"name": "r²SCAN, with Löwdin's projections of the states", "program": "our DFT code", "known_error": "In our tests on 61 crystals, our DFT code and VASP agreed within 0.05 eV on a centre and 1 point on a share nine times in ten, but another choice of orbitals often changes a share by 10 to 60% of itself, and typically moves a centre by 0.1 eV, or by 0.3 for an early metal's d and 0.7 for a metal's p."}, "notes": ["Our DFT code projects the states on free atoms' orbitals, made orthogonal by Löwdin's method, and our own script averages over energy, so counts and shares are approximate.", "A shell's centre is the mean energy of the middle 80% of its filled states, over all its element's atoms, and its marks are the means around their 10% and 90% points. Its count includes its share of the bonds, so a formally empty shell has one too.", "What a shell has below the lowest energy that is counted, as in the 2s bands of N, O and F, is left out, so its count can be short.", "Energies are from the valence-band top, and states are counted down to −12 eV, or −17 for K 3p. A shell may have gaps between its marks, so its centre is a mean and needn't be a level. Weight in a distant band can pull a mark far out, and the centre too.", "The shares of the highest filled and the lowest empty state are means over any states that are degenerate with them. Those within 0.3 eV can differ, since a flatter band nearby can outweigh that state.", "The rest of the states lies in shells that aren't named, such as most elements' outer s, or in no orbital, as between the atoms. Most metals' empty p shells aren't projected on, so their neighbours' counts and shares take in part of that weight.", "These states are calculated without spin–orbit coupling, which would split Se 4p.", "The remaining notes are on the crystal's structure and ground state.", "In a wide-gap oxide of Ti, V, Nb, Ta, Mo or W, the gap in r²SCAN is typically 0 to 15% below the measured edge of absorption, by our tests."], "values": {"filled_shells": {"K 3p": {"electrons_per_atom": 6.0, "centre_eV": -11.2, "lower_mark_eV": -11.5, "upper_mark_eV": -10.9}, "Mo 4d": {"electrons_per_atom": 3.4, "centre_eV": -4.01, "lower_mark_eV": -5.7, "upper_mark_eV": -2.8}, "H 1s": {"electrons_per_atom": 0.3, "centre_eV": -6.5, "lower_mark_eV": -7.1, "upper_mark_eV": -3.6}, "Se 4p": {"electrons_per_atom": 2.1, "centre_eV": -4.75, "lower_mark_eV": -6.5, "upper_mark_eV": -1.1}, "O 2p": {"electrons_per_atom": 4.8, "centre_eV": -2.5, "lower_mark_eV": -5.5, "upper_mark_eV": -0.8}}, "shares_within_0.3_eV_of_the_valence_band_top_percent": {"O 2p": 79, "Se 4p": 10, "Mo 4d": 1, "the rest": 11}, "shares_within_0.3_eV_of_the_conduction_band_bottom_percent": {"Mo 4d": 62, "O 2p": 33, "Se 4p": 1, "the rest": 4}, "shares_of_the_highest_filled_state_percent": {"O 2p": 78, "Se 4p": 10, "Mo 4d": 1, "the rest": 11}, "shares_of_the_lowest_empty_state_percent": {"Mo 4d": 62, "O 2p": 33, "Se 4p": 1, "the rest": 4}}, "structure": {"cell": {"a": 19.359, "b": 10.112, "c": 11.915, "beta": 108.73}, "sites": [["K", "4c", 0.0097, 0, 0.24], ["K", "4c", 0.1711, 0.1854, 0.7769], ["K", "4c", 0.1795, 0.7874, 0.9202], ["K", "4c", 0.1872, 0.2432, 0.4174], ["Mo", "2a", 0, 0.6666, 0], ["Mo", "2b", 0, 0.3662, 0.5], ["Mo", "4c", 0.1007, 0.1505, 0.0453], ["Mo", "4c", 0.101, 0.8838, 0.5623], ["Mo", "4c", 0.1476, 0.5633, 0.6295], ["Mo", "4c", 0.1492, 0.4665, 0.1103], ["H", "4c", 0.2016, 0.8063, 0.2231], ["H", "4c", 0.1693, 0.7373, 0.3745], ["H", "4c", 0.2036, 0.6109, 0.3424], ["H", "4c", 0.2211, 0.9353, 0.1705], ["Se", "4c", 0.0087, 0.3797, 0.8275], ["Se", "4c", 0.0198, 0.6511, 0.3341], ["O", "2a", 0, 0.0994, 0], ["O", "2b", 0, 0.9274, 0.5], ["O", "4c", 0.0358, 0.7711, 0.919], ["O", "4c", 0.043, 0.2618, 0.4298], ["O", "4c", 0.0565, 0.6966, 0.6308], ["O", "4c", 0.0587, 0.4906, 0.9309], ["O", "4c", 0.0585, 0.2416, 0.8568], ["O", "4c", 0.0595, 0.334, 0.1156], ["O", "4c", 0.061, 0.5409, 0.4445], ["O", "4c", 0.0715, 0.7868, 0.3757], ["O", "4c", 0.0785, 0.424, 0.6357], ["O", "4c", 0.0819, 0.6034, 0.1244], ["O", "4c", 0.1181, 0.9428, 0.7053], ["O", "4c", 0.1296, 0.0927, 0.1888], ["O", "4c", 0.1344, 0.0385, 0.9687], ["O", "4c", 0.1395, 1.0016, 0.4986], ["O", "4c", 0.1678, 0.2953, 0.0565], ["O", "4c", 0.1685, 0.7406, 0.5863], ["O", "4c", 0.1915, 0.5715, 0.779], ["O", "4c", 0.1921, 0.4509, 0.2608], ["O", "4c", 0.2056, 0.4773, 0.5745], ["O", "4c", 0.2122, 0.842, 0.1544], ["O", "4c", 0.209, 0.5573, 0.0617], ["O", "4c", 0.213, 0.7045, 0.3598]], "relaxed_in": "r²SCAN", "starting_structure": "a measured one from the Crystallography Open Database"}, "ground_state": {"method": "r²SCAN", "program": "our DFT code", "energy_above_hull_meV_per_atom": 2, "magnetic_order": "none"}, "notes_on_the_results": {"notes": ["The highest energy at which K 3p holds most of the states is −10.91 eV, with no empty range between that and the next filled states."]}, "run_times": {"this_property": ["Our DFT code, r²SCAN single point with density of states (76 atoms, 3×3×3 k-mesh, 245-point k-mesh for the density of states): 13 min on 16 vCPUs (AMD EPYC)."]}}